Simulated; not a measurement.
{"formula": "BeSnP2", "space_group": "I-42d", "property": "band gap's change with temperature", "method": {"name": "the non-adiabatic theory of Allen, Heine and Cardona, with r²SCAN's electrons and harmonic phonons from displaced atoms in a supercell, and a learned potential's thermal expansion", "program": "VASP 6.6.1, with our DFT code for the Born charges, the electronic permittivity and the expansion's effect on the gap; UPET 0.3.1 for the learned potentials; phonopy 4.13.0 to test the phonons; and our own scripts for the force constants, the longest polar waves, Fröhlich's estimate and the expansion", "known_error": "In our tests on tetrahedral group IV, III–V and II–VI semiconductors, 12 slopes near 300 K were typically 12% off measurement, mostly too gentle, and 15 zero-point shifts 40% off (most against the values in Miglio et al., arXiv:2011.12765), mostly too large in size, but other crystals may err far more: in LiH the method missed nearly all of the gap's measured fall from 0 to 300 K."}, "notes": ["Each shift, and each change of the cell, is from the static crystal, whose atoms are at rest. A band edge's shift is positive upward in energy. The edges' wave vectors are the ground state's, and a real or warm crystal may order its valleys otherwise. Excitons, spin–orbit coupling and the phonons' anharmonicity are left out.", "The thermal expansion is by the quasi-harmonic approximation to first order, in the learned potential PET-OMAD, on a structure that the potential relaxed and DFT didn't. Its strains are put on the cell that is given, and DFT gives their effect on the gap.", "Such potentials' expansions are typically 10 to 20% off measurement, and sometimes far more, and they often err on which axis expands more.", "The phonons were calculated in one supercell, of 64 atoms and with one wave vector for its electrons, and interpolated to a mesh of 14×14×14, with a correction for longer polar waves.", "The interpolation has the atoms' dipoles but not their quadrupoles, which overstates the piezoelectric coupling to sound, and can steepen the gap's fall by a few hundredths of a meV/K.", "The real gap of some compounds of divalent Sn widens with warming. If this is such a crystal, even the slope's sign may be wrong. After our tests, and with our DFT code, this method gave PbTe +0.03 meV/K in all and −0.08 at a fixed lattice, against a measured +0.3 to +0.5 (quoted in arXiv:1809.02643).", "Fröhlich's binding, αħω, is what the field of the polar phonons alone would give a carrier at its band edge, and is only for comparison. Its mass is the square of the mean of √m over directions and over the edge's bands, a polar phonon's energy from the edge.", "A band edge's k is in the reciprocal vectors of the cell that is given.", "The gap at 300 K is the ground state's gap without spin–orbit coupling plus the shift, so it has that gap's error.", "The remaining notes are on the crystal's structure and ground state.", "The gap in r²SCAN is typically 20 to 30% too narrow, by our tests."], "structure": {"cell": {"a": 5.408, "c": 10.874}, "sites": [["Be", "4a", 0, 0, 0], ["Sn", "4b", 0, 0, 0.5], ["P", "8d", 0.1986, 0.25, 0.125]], "relaxed_in": "r²SCAN", "starting_structure": "a calculated one from the Materials Project"}, "values": {"slope_at_300_K_meV_per_K": -0.26, "zero_point_shift_meV": -66, "shift_at_300_K_meV": -115, "change_from_0_to_300_K_meV": -49, "band_gap_at_300_K_in_r²SCAN_eV": 1.09, "by_vibrations_at_a_fixed_lattice": {"slope_at_300_K_meV_per_K": -0.28, "zero_point_shift_meV": -78, "shift_at_300_K_meV": -129}, "by_thermal_expansion": {"slope_at_300_K_meV_per_K": 0.02, "zero_point_shift_meV": 13, "shift_at_300_K_meV": 14}, "valence_edge_at_a_fixed_lattice": {"at": "Γ", "slope_at_300_K_meV_per_K": 0.11, "zero_point_shift_meV": 34, "shift_at_300_K_meV": 54}, "conduction_edge_at_a_fixed_lattice": {"at": "a point near k = (0, 0, 0.59)", "slope_at_300_K_meV_per_K": -0.17, "zero_point_shift_meV": -44, "shift_at_300_K_meV": -75}, "frohlich_coupling": {"hole": 0.19, "electron": 0.21}, "frohlich_binding_meV": {"hole": 8, "electron": 9}, "frohlich_mass_m_e": {"hole": 0.38, "electron": 0.42}, "mean_electronic_permittivity": 9.8, "mean_static_permittivity": 11.8, "mean_polar_phonon_meV": 42, "mean_phonon_meV": 38, "rms_displacement_along_one_axis_pm": {"Be": {"0 K": 6.7, "300 K": 9.0}, "P": {"0 K": 4.7, "300 K": 7.8}, "Sn": {"0 K": 3.6, "300 K": 7.9}}, "volume_change_in_a_learned_potential_percent": {"0 K": 0.68, "300 K": 0.81}, "axes_change_at_300_K_in_a_learned_potential_percent": {"a": 0.3, "c": 0.21}}, "ground_state": {"method": "r²SCAN", "program": "our DFT code", "energy_above_hull_meV_per_atom": 5, "band_gap_eV": 1.21, "band_gap_with_spin_orbit_eV": 1.18, "magnetic_order": "none"}, "notes_on_the_results": {"notes": ["A second learned potential, PET-MAD, gives its own expansion, likewise of a structure that it relaxed, which moves the gap by +12 meV at 0 K and +16 meV at 300 K, with a slope of +0.028 meV/K.", "Halving that mesh moves the shifts at 0 and 300 K by 6 and 3 meV, and the slope by 0.02 meV/K.", "In VASP's runs for the vibrations, the gap between the wave vectors of the ground state's edges is 1.23 eV before any shift."]}, "run_times": {"this_property": ["Our DFT code, r²SCAN single point, 8 runs (8 atoms): from 6 s to 10 s (both of those: 245 k-points) on 4 vCPUs (AMD EPYC), summing to 64 s.", "Our DFT code, r²SCAN DFPT permittivity and Born charges with their ground state (8 atoms, 147 k-points, 8×8×8 k-mesh for the density and further k-points of its own for the field's response): 21 s on 16 vCPUs (AMD EPYC).", "The learned potential PET-OMAD, relaxation, and quasi-harmonic phonons in supercells (8-atom unit cell): 77 s on 4 vCPUs (Intel Xeon).", "Our DFT code, r²SCAN single point with band energies, 8 runs (8 atoms, 75 k-points): from 6 s (bands at 1 k-point) to 11 s (bands at 43 k-points) on 4 vCPUs (AMD EPYC), summing to 65 s.", "The learned potential PET-MAD, relaxation, and quasi-harmonic phonons in supercells (8-atom unit cell): 1.8 min on 4 vCPUs (Intel Xeon)."]}}